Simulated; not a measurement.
{"material": "GaN with B on 8.33% of the cation sites, as a (0001) film at +1% biaxial strain", "series": ["GaN with 4 X on cation sites, in a cell of 48 formula units, as a film at +1% strain: the element X changes", "Wurtzites with 4 B on cation sites, in a cell of 48 formula units, as a film at +1% strain: the host changes", "GaN with n B on cation sites, in a cell of 48 formula units, as a film at +1% strain: the number n changes", "GaN with 4 B on cation sites, in a cell of 48 formula units, as a film: the strain changes"], "method": "Plane-wave PAW DFT in our DFT code, with static nuclei, in a neutral periodic cell of 48 formula units, Ga44B4N48. Structures were searched with the learned potential PET-MAD, which also proposed the steps, and relaxed on r²SCAN+rVV10's forces at the k-point (¼, ¼, ¼). Values in r²SCAN, PBEsol and LDA are each relaxed again in that functional, on its own lattice, and HSE06's are single points on the r²SCAN+rVV10 structures. Energies, gaps and charges are taken on four k-points that include Γ, after a search for lower electronic states, which also tries spin in the main method, and in the others if the gap is narrow. A gap is between the last filled and the first empty level there, a defect's included. The smooth cutoff is centred at 570 eV, or 510 eV in HSE06. The film is a bulk cell with no surfaces, whose plane is held at this strain from the same composition's stress-free wurtzite phase (positive is tensile). Its height is free. The cations are in one fixed quasi-random arrangement. Coordinations are Hoppe's effective ones, with their weighted bond lengths. The dopants' and vacancies' sites aren't searched again in the reversed state, so it can differ in energy. Uniform reversal is a climbing elastic band on which the columns of atoms along c are held in step. The atoms are otherwise free. A barrier is its top over the starting state. That top wasn't tested for a second unstable direction, so a lower way may lie beside it. The polarisation is half the charge that a reversal moves along c, by Berry phases. Those phases, and the images' and the reversed state's energies, are at (¼, ¼, ¼). The steepest slope is the field along c at which the band's own path would run downhill throughout. Nothing is relaxed in a field, so it only estimates the intrinsic coercive field. Real films switch by nuclei and moving walls, at lower fields. The free path holds no atoms, and its barrier depends on the cell's size. It was searched with PET-MAD, on which its way between the saddles rests. The other methods have only the saddle that is highest in the main one.", "known_errors": ["The checks against measurements give mean differences, for r²SCAN+rVV10 unless another method is named. Our marks were set beforehand. A value's is in brackets, and changes between compositions or stresses have to be within 50% of their size, with 80% going the right way.", "The polarisation, against the remanent one of AlScN, AlBN, AlYN, AlGdN, GaScN and ZnMgO films: 7% off on 15 values (mark 10%); the changes are 37% off; 6 of 6 go the right way. This met our marks.", "The steepest slope of a uniform reversal's energy against its polarisation, in stress-free cells, against alloy films' coercive fields: 4.0 times as large on 9 values (mark 50%). This missed our marks. In clamped AlScN it's 6 times. Films switch by nuclei and moving walls.", "That slope's relative changes, against those of coercive fields: the changes are 39% off; 12 of 14 go the right way. This met our marks.", "Barriers have no measured values. Other dopants weren't checked, nor the effects of vacancies.", "VASP's r²SCAN+rVV10 differs by 1% on 6 barriers (of 228 meV per formula unit on average).", "In undoped crystals, on 24 barriers (of 409 meV per formula unit on average), the differences from the RPA are 3% for r²SCAN+rVV10, 4% for r²SCAN, 8% for PBEsol, 4% for LDA and 2% for HSE06.", "The free path is searched twice, the second time harder, and the lower sound one is kept. ", "Our DFT code warns that the Berry phases' mesh is coarse, but 2×2×4 k-points changed 7 polarisations by 0.2% at most.", "Another quasi-random arrangement of the dopants changed 12 uniform barriers by 4% on average, and 19 meV per formula unit at most."], "starting_state": {"r²SCAN+rVV10": {"a_A": 3.156, "c_A": 5.068, "c_over_a": 1.606, "mean_u": 0.3792, "least_and_most_buckling_of_a_column_A": [0.55, 0.76], "volume_per_cation_site_A3": 21.86, "by_element": {"Ga": {"coordination": 4.0, "bond_A": 1.948, "bader_charge_e": 1.66}, "B": {"coordination": 4.0, "bond_A": 1.659, "bader_charge_e": 2.19}, "N": {"coordination": 3.7, "bond_A": 1.899, "bader_charge_e": -1.7}}, "mean_stress_in_the_plane_GPa": 4.5}, "gap_eV": {"r²SCAN+rVV10": 2.5, "HSE06": 3.39}}, "uniform_reversal": {"by the layered hexagonal structure": {"motion": "Each buckled layer flattens, and buckles the other way.", "barrier_meV_per_formula_unit": {"r²SCAN+rVV10": 449.5, "r²SCAN": 439.4, "PBEsol": 435.1, "LDA": 460.5, "HSE06": 444.8}, "polarisation_uC_per_cm2": {"r²SCAN+rVV10": 134.6, "r²SCAN": 134.0, "PBEsol": 134.2, "LDA": 136.9}, "steepest_slope_as_a_field_there_and_back_MV_per_cm": {"r²SCAN+rVV10": [37.9, 38.4], "r²SCAN": [36.6, 37.0], "PBEsol": [36.7, 37.2], "LDA": [39.2, 39.7]}, "reversed_state's_energy_meV_per_formula_unit": {"r²SCAN+rVV10": -0.1, "r²SCAN": -0.1, "PBEsol": 0.0, "LDA": 0.0}, "r²SCAN+rVV10": {"anions'_mean_travel_against_the_cations_A": 1.225, "effective_charge_of_an_anion_over_that_travel_e": -3.0, "images": {"charge_switched_uC_per_cm2": [0.0, 5.5, 19.5, 42.4, 71.7, 102.8, 135.1, 167.0, 197.8, 227.6, 250.3, 264.0, 269.1], "energy_meV_per_formula_unit": [0.0, 11.6, 67.9, 185.0, 321.3, 417.2, 450.7, 417.6, 321.4, 180.2, 63.7, 10.2, -0.1], "largest_force_left_eV_per_A": 0.04}}, "top": {"r²SCAN+rVV10": {"a_A": 3.156, "c_A": 5.085, "c_over_a": 1.611, "mean_u": 0.5004, "least_and_most_buckling_of_a_column_A": [-0.02, 0.01], "volume_per_cation_site_A3": 21.94, "by_element": {"Ga": {"coordination": 3.3, "bond_A": 1.878, "bader_charge_e": 1.69}, "B": {"coordination": 3.0, "bond_A": 1.492, "bader_charge_e": 2.28}, "N": {"coordination": 2.7, "bond_A": 1.782, "bader_charge_e": -1.74}}, "mean_stress_in_the_plane_GPa": -8.2}, "gap_eV": {"r²SCAN+rVV10": 2.56, "HSE06": 3.43}}}}, "lowest_free_path_found": {"search": "PET-MAD relaxed 10 paths, towards 1 reversed state. The one that was kept, by its r²SCAN+rVV10 top, began as the route by the layered hexagonal structure, taken by single columns. It has 23 high summits in PET-MAD, of which r²SCAN+rVV10 refined 1.", "barrier_meV_per_formula_unit": {"r²SCAN+rVV10": 113.3, "r²SCAN": 106.9, "PBEsol": 108.2, "LDA": 115.9, "HSE06": 105.2}, "r²SCAN+rVV10": {"barrier_eV_per_cell": 5.44, "barrier_over_the_lowest_uniform_one": 0.25, "columns_at_the_top": {"under a fifth of the way": 10, "on their way": 1, "over four fifths of the way": 13}}, "top": {"r²SCAN+rVV10": {"a_A": 3.156, "c_A": 5.173, "c_over_a": 1.639, "mean_u": 0.5209, "least_and_most_buckling_of_a_column_A": [-0.79, 0.65], "volume_per_cation_site_A3": 22.32, "by_element": {"Ga": {"coordination": 4.0, "bond_A": 1.944, "bader_charge_e": 1.67}, "B": {"coordination": 3.6, "bond_A": 1.627, "bader_charge_e": 2.2}, "N": {"coordination": 3.6, "bond_A": 1.885, "bader_charge_e": -1.71}}, "mean_stress_in_the_plane_GPa": 2.9}, "gap_eV": {"r²SCAN+rVV10": 2.23, "HSE06": 3.12}}}, "changes": {"from": "GaN with B on 8.33% of the cation sites, as a (0001) film at 0% biaxial strain", "the barrier to uniform reversal by the layered hexagonal structure, in meV per formula unit": {"r²SCAN+rVV10": -35.6, "r²SCAN": -31.2, "PBEsol": -34.0, "LDA": -37.3, "HSE06": -32.0, "methods_agree_on_the_sign": "yes"}, "the barrier on the lowest free path found, in meV per formula unit": {"r²SCAN+rVV10": -4.1, "r²SCAN": -3.3, "PBEsol": -2.4, "LDA": -3.3, "HSE06": -1.8, "methods_agree_on_the_sign": "too close to tell"}, "the polarisation that reverses by the layered hexagonal structure, in μC/cm²": {"r²SCAN+rVV10": -3.7, "r²SCAN": -3.6, "PBEsol": -3.7, "LDA": -3.9, "methods_agree_on_the_sign": "yes"}}, "r²SCAN+rVV10_structure_at_the_top_by_the_layered_hexagonal_structure": {"cell_A": [[9.469, 0.0, 0.0], [0.0, 10.934, 0.0], [0.0, 0.0, 10.17]], "fractional_positions": {"Ga": "0.9982 0.9987 0.9712; 0.1634 0.2505 0.9666; 0.9950 0.1679 0.2409; 0.1669 0.4150 0.2218; 0.0116 0.9975 0.4678; 0.1811 0.2469 0.4716; 0.0024 0.1657 0.6996; 0.1823 0.4189 0.7111; 0.0003 0.5004 0.9686; 0.1655 0.7482 0.9786; 0.9909 0.6677 0.2377; 0.1694 0.9181 0.2181; 0.0116 0.5015 0.4713; 0.1815 0.7486 0.4601; 0.0050 0.6690 0.7056; 0.1760 0.9166 0.7194; 0.3342 0.0002 0.9708; 0.5050 0.2529 0.9930; 0.3339 0.1608 0.2104; 0.4998 0.4297 0.2201; 0.4833 0.2516 0.4496; 0.3412 0.1766 0.7321; 0.3381 0.4955 0.9746; 0.5041 0.7478 0.9500; 0.3446 0.6657 0.2098; 0.5050 0.9057 0.2080; 0.4865 0.7489 0.4882; 0.3379 0.6529 0.7280; 0.4974 0.9220 0.7305; 0.6711 0.0015 0.9698; 0.8341 0.2506 0.9604; 0.6680 0.1677 0.2338; 0.8245 0.4283 0.2366; 0.6483 0.0011 0.4696; 0.8301 0.2542 0.4767; 0.6578 0.1787 0.7031; 0.8261 0.4192 0.7015; 0.6685 0.5001 0.9655; 0.8326 0.7486 0.9566; 0.8260 0.9062 0.2435; 0.6439 0.5019 0.4761; 0.8270 0.7472 0.4839; 0.6605 0.6589 0.7146; 0.8308 0.9196 0.6984", "B": "0.3343 0.9960 0.4687; 0.4999 0.4148 0.7254; 0.3335 0.4981 0.4609; 0.6667 0.6677 0.2243", "N": "0.9969 0.9950 0.2415; 0.1691 0.2474 0.2415; 0.0006 0.1713 0.4656; 0.1998 0.4267 0.4791; 0.0045 0.9967 0.6979; 0.1704 0.2502 0.6972; 0.9999 0.1647 0.9753; 0.1648 0.4163 0.9550; 0.0009 0.4976 0.2445; 0.1717 0.7493 0.2349; 0.0014 0.6746 0.4556; 0.1988 0.9257 0.4722; 0.0045 0.5002 0.6957; 0.1760 0.7462 0.7043; 0.9984 0.6659 0.9881; 0.1631 0.9141 0.9656; 0.3384 0.9936 0.1832; 0.4995 0.2534 0.2297; 0.3356 0.1329 0.4666; 0.4663 0.4273 0.4381; 0.3352 0.0093 0.7569; 0.4972 0.2803 0.7127; 0.3345 0.1732 0.9765; 0.5094 0.4180 0.0056; 0.3255 0.5012 0.1885; 0.5286 0.7346 0.2233; 0.3347 0.6343 0.4704; 0.4667 0.9226 0.4662; 0.3656 0.4836 0.7503; 0.4935 0.7543 0.7153; 0.3347 0.6677 0.9687; 0.5068 0.9139 0.9725; 0.6634 0.0003 0.2397; 0.8295 0.2588 0.2211; 0.6577 0.1741 0.4772; 0.8259 0.4248 0.4783; 0.6621 0.0065 0.7002; 0.8353 0.2501 0.7164; 0.6659 0.1669 0.9603; 0.8350 0.4181 0.9604; 0.6659 0.5318 0.2309; 0.8032 0.7352 0.2241; 0.6582 0.6682 0.5091; 0.8286 0.9179 0.4681; 0.6361 0.4819 0.7102; 0.8350 0.7495 0.7169; 0.6686 0.6629 0.9295; 0.8335 0.9148 0.9744"}}, "run_times": ["one route's r²SCAN+rVV10 relaxations and elastic bands in our DFT code, with starts and steps from PET-MAD (96 atoms): 628 s on 8 vCPUs (AMD EPYC).", "a search for paths with PET-MAD, and its r²SCAN+rVV10 saddles in our DFT code, 2 runs (96 atoms): 3,651 to 9,116 s each on 8 vCPUs (Intel Xeon).", "r²SCAN+rVV10 single points in our DFT code, with a search for lower electronic states and Bader charges (96 atoms): 560 s on 8 vCPUs (Intel Xeon).", "the phases, bands and saddle relaxed again in r²SCAN, in our DFT code, with steps from PET-MAD (96 atoms): 794 s on 8 vCPUs (AMD EPYC).", "r²SCAN single points in our DFT code, with a search for lower electronic states (96 atoms): 143 s on 8 vCPUs (Intel Xeon).", "the phases, bands and saddle relaxed again in PBEsol, in our DFT code, with steps from PET-MAD (96 atoms): 393 s on 8 vCPUs (AMD EPYC).", "PBEsol single points in our DFT code, with a search for lower electronic states (96 atoms): 71 s on 8 vCPUs (AMD EPYC).", "the phases, bands and saddle relaxed again in LDA, in our DFT code, with steps from PET-MAD (96 atoms): 359 s on 8 vCPUs (Intel Xeon).", "LDA single points in our DFT code, with a search for lower electronic states (96 atoms): 84 s on 8 vCPUs (Intel Xeon).", "HSE06 single points in our DFT code, with a search for lower electronic states (96 atoms): 818 s on 16 vCPUs (AMD EPYC).", "r²SCAN+rVV10 single points in our DFT code, with a search for lower electronic states and Berry phases (96 atoms): 235 s on 8 vCPUs (Intel Xeon).", "r²SCAN single points in our DFT code, with a search for lower electronic states and Berry phases (96 atoms): 237 s on 8 vCPUs (Intel Xeon).", "PBEsol single points in our DFT code, with a search for lower electronic states and Berry phases (96 atoms): 155 s on 8 vCPUs (Intel Xeon).", "LDA single points in our DFT code, with a search for lower electronic states and Berry phases (96 atoms): 146 s on 8 vCPUs (Intel Xeon)."]}